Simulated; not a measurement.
{"material": "amorphous SiO₂/largely crystalline HfO₂ with an oxide layer of 75% Ge and 25% In", "family": "dipole layers between amorphous silica and largely crystalline hafnia", "design": {"dopant": "In", "codopant": "Ge", "share": 75}, "added_cations_1e14_per_cm2": {"Ge": 5.44, "In": 1.81}, "method": "Learned potentials made this structure. NEP89 quenched the two films, and PET-MAD relaxed them, and then, with every mass set to 25 u, melted the middle of the stack at 5000 K, held it at 3200 K for 4.5 ps, cooled it to 1400 K in 9 ps and then to 100 K, and relaxed it. r²SCAN at 500 eV (PAW, Γ point, dipole correction) then relaxed it for up to 12 steps, towards 0.12 eV/Å. Atoms tagged 0 stayed where the potentials put them, and those tagged 2 moved as one body. The undoped stacks' and crystalline oxides' values were calculated beforehand in the DFT code, with the same PAW files. A threshold shift is the vacuum step of a blank, which is the same stack with a layer of HfO₂, less this stack's.", "check_against_measurements": "This method missed its check: for six elements, differences between mean shifts were 0.32 V off, where 0.25 was allowed and predicting no change gives 0.44. That supports a large change's direction, and not its size. The other quantities are unchecked. No measured shift was compared for Ge. No measured shift was compared for In.", "limits": "There is no silicon channel, gate metal or fixed charge, and the layer was put at the interface by hand. The potentials have no explicit long-range electrostatics. PET-MAD's energies favour large dipoles more than r²SCAN's do, so it probably exaggerates differences between layers. The slab's free faces can set its gap. The melt's height is fixed by an assumed volume for each oxide, which the added thickness mostly repeats.", "note": "This is one small glass. Its step scatters from glass to glass by 0.6 to 1.2 V, depending on the layer, so only the mean of many is a prediction. A state's shares are as the DFT code divides it among the atoms, and another division would give other shares.", "zero_of_the_shifts": "The blank only adds HfO₂ to HfO₂, which should shift nothing, yet its vacuum step lies 0.26 ± 0.05 V from that of the stack with no layer, for an unknown cause. So the zero of these shifts is unsure by about that much, and those from the blank were mostly more negative than the measured ones. This layer's mean shift is negative from the blank and positive from the stack with no layer, so the calculation doesn't show which way it moves a threshold.", "threshold_shift_of_all_cells_V": {"mean": -0.107, "standard_error": 0.071, "cells": 124, "mean_from_the_stack_with_no_layer": 0.168}, "r2SCAN": {"vacuum_step_hafnia_less_silica_eV": -1.734, "slab_gap_eV": 3.388, "highest_filled_state_shares": {"O": 0.94, "Si": 0.0, "Hf": 0.06, "Ge": 0.0, "In": 0.0}, "lowest_empty_state_shares": {"O": 0.56, "Si": 0.04, "Hf": 0.05, "Ge": 0.07, "In": 0.28}, "threshold_shift_V": 0.146, "largest_force_left_eV_per_angstrom": 0.079, "dopants": {"Ge": {"effective_coordination_number": 3.98, "oxygen_bond_angstrom": 1.753, "share_of_its_oxygens_on_Si": 0.24, "share_of_its_oxygens_on_Hf": 0.62}, "In": {"effective_coordination_number": 4.65, "oxygen_bond_angstrom": 2.1, "share_of_its_oxygens_on_Si": 0.75, "share_of_its_oxygens_on_Hf": 0.25}}, "Si_O_Si_bridges": 43, "oxygens_on_one_Si": 10, "O_O_bonds": 0}, "structure_from_the_learned_potentials": {"cell_angstrom": [10.5, 10.5, 29.0], "elements": "O Si O O Si O O O O O O O Si Si O O Si Si O O Si O O O O O O Si Si O Si Si O Si Si Si O Si O O O Si Si O O O O O Si Si O O Si Si O O O O O O Si O O O O Si O O O O Si O O O O Hf O O Hf O O O O O O O Hf O O O O O O Hf O O O O Hf O O O Hf Hf O O Hf Hf O O O O O O O O Hf O Hf O Hf Hf O Hf O Hf O Hf O Hf Hf O Hf O O Hf O Hf Hf O O Hf O Hf O Ge O O In Ge O O O In O O Ge O O Ge O O Ge O Ge O O", "tags": "11101010001001110000010010011111101100010101111100010010000101001011001012222211221111222121212211221211112221111112122212222121211121212221121111111111111111111111111", "positions_angstrom": [[2.05, 4.98, 10.243], [2.112, 8.055, 13.568], [9.658, 0.263, 11.591], [10.174, 3.996, 5.186], [5.807, 1.538, 11.71], [6.128, 1.006, 5.664], [5.604, 1.548, 10.102], [4.032, 7.667, 8.287], [0.287, 7.834, 7.502], [8.171, 8.088, 7.852], [7.39, 1.333, 12.006], [9.475, 1.37, 5.577], [5.433, 10.312, 6.558], [3.36, 4.184, 9.567], [9.739, 8.591, 9.825], [7.457, 9.454, 10.888], [9.619, 8.668, 8.252], [2.504, 10.096, 6.82], [2.319, 4.42, 5.565], [2.261, 8.677, 6.018], [0.765, 8.012, 5.958], [6.86, 7.069, 9.907], [1.303, 0.606, 6.447], [10.314, 9.224, 5.347], [5.047, 5.538, 12.699], [5.412, 8.695, 6.241], [7.575, 3.194, 5.488], [0.616, 4.478, 10.847], [4.56, 9.297, 11.972], [4.791, 4.656, 10.221], [8.528, 5.573, 12.22], [8.194, 0.368, 10.957], [1.637, 0.626, 11.221], [4.936, 7.294, 6.983], [5.644, 4.494, 11.622], [2.248, 2.044, 11.497], [6.409, 2.52, 7.79], [6.594, 1.3, 8.852], [6.242, 6.45, 7.43], [4.998, 0.317, 12.384], [8.523, 5.543, 8.41], [7.061, 7.946, 11.259], [10.264, 0.127, 6.231], [8.068, 1.081, 9.497], [3.071, 2.694, 10.262], [3.378, 8.896, 13.01], [10.055, 5.442, 11.594], [2.44, 6.461, 13.405], [9.132, 2.937, 5.895], [0.816, 5.0, 5.818], [6.099, 10.469, 8.041], [2.107, 7.945, 10.214], [6.217, 2.586, 6.165], [9.75, 4.507, 8.284], [10.243, 3.874, 9.657], [9.269, 3.171, 7.499], [0.504, 5.069, 7.416], [4.152, 6.164, 6.107], [0.719, 6.55, 5.254], [4.244, 9.347, 10.389], [3.755, 4.588, 6.337], [3.701, 3.968, 14.588], [2.544, 9.824, 8.412], [3.454, 4.271, 7.901], [0.735, 8.56, 12.952], [7.463, 6.754, 8.423], [5.383, 3.003, 12.229], [8.736, 5.035, 13.723], [3.888, 0.28, 6.417], [4.923, 3.544, 5.839], [3.222, 8.639, 9.325], [9.679, 10.195, 7.694], [10.086, 0.723, 20.111], [2.837, 2.457, 21.794], [0.111, 2.449, 21.988], [4.241, 7.699, 22.284], [2.869, 0.7, 23.745], [8.121, 0.701, 23.745], [8.666, 6.05, 19.124], [7.362, 6.658, 15.89], [0.105, 5.946, 21.993], [8.115, 4.2, 23.759], [1.561, 3.961, 19.856], [5.207, 10.196, 19.256], [1.725, 5.817, 16.081], [1.029, 2.976, 15.176], [9.488, 4.196, 22.284], [2.865, 4.198, 23.754], [0.43, 0.694, 23.803], [9.524, 4.645, 20.217], [2.829, 5.943, 21.797], [6.947, 5.162, 18.328], [8.078, 5.944, 21.798], [3.045, 7.002, 16.911], [8.088, 2.46, 21.798], [0.112, 9.444, 21.985], [10.411, 10.075, 17.008], [3.517, 8.89, 17.332], [1.579, 2.448, 23.376], [8.118, 7.697, 23.749], [7.028, 7.239, 19.777], [5.677, 7.704, 23.814], [6.545, 9.068, 20.207], [9.937, 1.627, 16.269], [2.352, 6.949, 18.863], [7.826, 10.061, 19.076], [4.241, 4.2, 22.283], [6.83, 2.452, 23.381], [5.358, 9.448, 21.992], [8.932, 7.868, 17.819], [1.334, 9.38, 19.329], [0.021, 5.651, 18.205], [6.791, 9.348, 16.466], [4.512, 4.319, 20.246], [8.149, 1.38, 16.95], [0.427, 7.697, 23.809], [5.368, 5.872, 19.61], [5.681, 0.7, 23.806], [9.493, 7.695, 22.281], [5.674, 4.2, 23.812], [9.95, 9.41, 19.003], [4.247, 0.702, 22.28], [2.866, 7.697, 23.751], [6.825, 5.949, 23.384], [5.362, 2.452, 21.991], [6.604, 0.428, 17.642], [5.354, 5.952, 21.998], [3.254, 9.204, 19.187], [2.836, 9.447, 21.796], [1.067, 5.815, 19.961], [0.925, 4.29, 16.951], [4.56, 7.811, 20.184], [1.578, 9.444, 23.376], [9.829, 7.566, 20.141], [8.088, 9.447, 21.797], [1.137, 2.03, 19.74], [0.424, 4.196, 23.81], [9.498, 0.696, 22.279], [6.828, 9.449, 23.378], [5.258, 1.902, 17.542], [1.81, 8.397, 15.213], [1.574, 5.944, 23.38], [2.799, 1.104, 18.89], [6.062, 5.394, 16.454], [2.807, 3.572, 17.36], [3.843, 5.58, 13.95], [8.133, 7.137, 12.174], [7.275, 4.74, 11.508], [10.366, 1.55, 12.984], [0.272, 9.299, 15.39], [4.498, 6.404, 15.357], [0.419, 2.323, 17.904], [9.441, 3.841, 16.322], [0.723, 9.237, 11.005], [2.716, 1.942, 13.061], [6.731, 3.885, 15.372], [8.396, 3.817, 14.903], [5.721, 8.173, 12.152], [4.597, 6.03, 17.79], [3.536, 1.999, 17.491], [8.963, 2.233, 14.346], [3.187, 1.336, 15.846], [8.079, 8.175, 16.317], [9.279, 8.462, 15.058], [2.678, 2.563, 14.707], [0.297, 0.417, 14.689], [0.931, 3.129, 11.797]]}, "structure_after_r2SCAN": {"cell_angstrom": [10.5, 10.5, 29.0], "elements": "O Si O O Si O O O O O O O Si Si O O Si Si O O Si O O O O O O Si Si O Si Si O Si Si Si O Si O O O Si Si O O O O O Si Si O O Si Si O O O O O O Si O O O O Si O O O O Si O O O O Hf O O Hf O O O O O O O Hf O O O O O O Hf O O O O Hf O O O Hf Hf O O Hf Hf O O O O O O O O Hf O Hf O Hf Hf O Hf O Hf O Hf O Hf Hf O Hf O O Hf O Hf Hf O O Hf O Hf O Ge O O In Ge O O O In O O Ge O O Ge O O Ge O Ge O O", "tags": "11101010001001110000010010011111101100010101111100010010000101001011001012222211221111222121212211221211112221111112122212222121211121212221121111111111111111111111111", "positions_angstrom": [[2.182, 5.052, 10.198], [2.307, 8.167, 13.528], [9.716, 0.215, 11.48], [10.174, 3.996, 5.186], [5.961, 1.631, 11.716], [6.128, 1.006, 5.664], [5.666, 1.601, 10.124], [4.032, 7.667, 8.287], [0.287, 7.834, 7.502], [8.171, 8.088, 7.852], [7.544, 1.354, 11.959], [9.475, 1.37, 5.577], [5.433, 10.312, 6.558], [3.466, 4.216, 9.548], [9.809, 8.576, 9.818], [7.468, 9.5, 10.733], [9.619, 8.668, 8.252], [2.504, 10.096, 6.82], [2.319, 4.42, 5.565], [2.261, 8.677, 6.018], [0.765, 8.012, 5.958], [6.853, 7.078, 9.901], [1.303, 0.606, 6.447], [10.314, 9.224, 5.347], [5.279, 5.68, 12.577], [5.412, 8.695, 6.241], [7.575, 3.194, 5.488], [0.738, 4.578, 10.787], [4.683, 9.423, 11.923], [4.921, 4.66, 10.175], [8.707, 5.718, 12.121], [8.257, 0.375, 10.856], [1.649, 0.796, 11.46], [4.936, 7.294, 6.983], [5.85, 4.587, 11.544], [2.38, 2.211, 11.523], [6.409, 2.52, 7.79], [6.594, 1.3, 8.852], [6.242, 6.45, 7.43], [5.145, 0.417, 12.378], [8.523, 5.543, 8.41], [7.115, 8.008, 11.204], [10.264, 0.127, 6.231], [8.102, 1.125, 9.426], [3.143, 2.723, 10.197], [3.498, 9.079, 12.955], [10.215, 5.631, 11.457], [2.71, 6.601, 13.349], [9.132, 2.937, 5.895], [0.816, 5.0, 5.818], [6.099, 10.469, 8.041], [2.207, 8.003, 10.281], [6.217, 2.586, 6.165], [9.75, 4.507, 8.284], [10.322, 3.913, 9.652], [9.269, 3.171, 7.499], [0.504, 5.069, 7.416], [4.152, 6.164, 6.107], [0.719, 6.55, 5.254], [4.325, 9.444, 10.343], [3.755, 4.588, 6.337], [4.1, 4.191, 14.594], [2.544, 9.824, 8.412], [3.454, 4.271, 7.901], [0.892, 8.649, 12.973], [7.463, 6.754, 8.423], [5.65, 3.121, 12.219], [8.993, 5.238, 13.625], [3.888, 0.28, 6.417], [4.923, 3.544, 5.839], [3.284, 8.68, 9.331], [9.679, 10.195, 7.694], [10.525, 1.039, 20.011], [3.319, 2.779, 21.661], [0.593, 2.771, 21.855], [4.723, 8.02, 22.151], [3.351, 1.022, 23.612], [8.603, 1.023, 23.612], [9.104, 6.359, 18.974], [7.695, 6.955, 15.812], [0.587, 6.267, 21.86], [8.597, 4.522, 23.626], [1.98, 4.268, 19.701], [5.665, 10.53, 19.147], [2.207, 6.048, 16.004], [1.448, 3.216, 15.145], [9.97, 4.518, 22.151], [3.347, 4.519, 23.621], [0.912, 1.016, 23.67], [9.984, 4.98, 20.09], [3.31, 6.265, 21.664], [7.374, 5.468, 18.226], [8.56, 6.265, 21.665], [3.46, 7.32, 16.813], [8.57, 2.781, 21.665], [0.594, 9.766, 21.852], [10.822, 10.34, 16.882], [3.945, 9.214, 17.208], [2.061, 2.77, 23.243], [8.6, 8.018, 23.616], [7.5, 7.569, 19.666], [6.158, 8.025, 23.681], [7.008, 9.395, 20.074], [10.407, 1.889, 16.142], [2.759, 7.309, 18.747], [8.296, 10.39, 18.966], [4.723, 4.522, 22.15], [7.312, 2.773, 23.248], [5.839, 9.77, 21.859], [9.345, 8.164, 17.68], [1.78, 9.795, 19.199], [0.457, 5.972, 18.068], [7.148, 9.668, 16.424], [4.987, 4.636, 20.117], [8.611, 1.686, 16.83], [0.908, 8.019, 23.676], [5.828, 6.198, 19.494], [6.163, 1.022, 23.673], [9.975, 8.016, 22.148], [6.156, 4.522, 23.68], [10.397, 9.718, 18.876], [4.729, 1.023, 22.147], [3.348, 8.018, 23.618], [7.307, 6.271, 23.251], [5.844, 2.774, 21.858], [7.062, 0.785, 17.547], [5.836, 6.273, 21.864], [3.703, 9.554, 19.056], [3.317, 9.769, 21.662], [1.495, 6.128, 19.831], [1.358, 4.553, 16.867], [5.018, 8.138, 20.056], [2.06, 9.766, 23.243], [10.311, 7.875, 20.001], [8.569, 9.769, 21.664], [1.592, 2.318, 19.62], [0.906, 4.517, 23.677], [9.98, 1.018, 22.146], [7.31, 9.77, 23.245], [5.716, 2.25, 17.425], [2.085, 8.574, 15.165], [2.056, 6.266, 23.247], [3.282, 1.406, 18.797], [6.43, 5.65, 16.358], [3.243, 3.85, 17.295], [4.153, 5.781, 13.897], [8.244, 7.264, 12.094], [7.485, 4.832, 11.42], [10.466, 1.552, 12.798], [0.585, 9.542, 15.257], [4.88, 6.664, 15.229], [0.859, 2.577, 17.801], [9.865, 4.123, 16.204], [0.79, 9.28, 11.0], [3.12, 2.277, 12.952], [7.113, 4.114, 15.335], [8.765, 4.032, 14.838], [5.813, 8.279, 12.13], [5.019, 6.369, 17.693], [3.994, 2.295, 17.386], [9.334, 2.459, 14.257], [3.622, 1.583, 15.768], [8.404, 8.478, 16.228], [9.534, 8.829, 14.936], [3.067, 2.785, 14.625], [0.686, 0.647, 14.541], [1.063, 3.283, 11.796]]}, "run_times": ["melt and quench of 2 cells with the learned potential PET-MAD, 64 runs (167 atoms): 2,345 to 8,513 s each on 4 vCPUs (AMD EPYC, Intel Xeon).", "r²SCAN relaxation, 126 runs (167 atoms): 116 to 744 s each on 16 vCPUs (AMD EPYC, Intel Xeon).", "HSE06 single point, 4 runs (167 atoms): 436 to 985 s each on 16 vCPUs (AMD EPYC, Intel Xeon).", "r²SCAN relaxation (167 atoms): 988 s on 16 vCPUs (Intel Xeon)."]}